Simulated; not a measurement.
{"material": "Pt₃Ga on GaSb(110)", "family": "metallic compounds on III–V and II–VI semiconductors", "design": {"semiconductor": "GaSb", "face": "(110)", "contact": "Pt3Ga"}, "name": "Pt₃Ga on GaSb(110)", "semiconductor": "GaSb", "semiconductor_face": "(110)", "contact": "Pt3Ga", "contact_structure": "relaxed from COD 1523390", "contact_space_group": "P4/mbm", "spin": "none, so any magnetic order is left out", "terminating_element": null, "segregated_element": null, "method": "Periodic cells of alternating semiconductor and contact, each with two interfaces and its own orientation of the contact, which takes the strain. The learned potential PET-MAD chose each cell's endings and arrangement. Our DFT code then relaxed all but the semiconductor's middle in r²SCAN (PAW, 480 eV). A barrier joins r²SCAN's Fermi level to the bulk's HSE06 band edges through the electrostatic potential in that middle, with spin–orbit coupling in the valence edge. It and the interface energy are means of the cell's two interfaces. The interface energy is against the bulk semiconductor and the strained contact, whose strain energy is the learned potential's, at the chemical potentials given, which are in the middle of any range that is left free, and against the pure element for any added atoms. That with no reservoir has each cell at the potentials that favour it least, of those that the two crystals allow. A relaxation has settled once its forces are under 0.12 eV/Å and the next step promises under 0.03 eV, or once they are under 0.35 eV/Å and two steps have gained under 0.03 eV.", "check_against_measurements": {"summary": "This method failed its comparison with measurements on such contacts. Against 47 published barriers of cleanly laid contacts on III–V crystals, nearly all pure metals and two on an antimony-covered face, it was 0.30 eV off (root mean square), and 0.19 eV too low on average. The difference between two contacts on one crystal was 0.22 eV off, which is worse than the 0.17 eV of predicting none, though the difference between two semiconductors under one metal did beat that. These compounds, the ordered alloys and interface energies are unchecked. So these values are this method's, and aren't known to be a real contact's.", "properties": {}}, "notes": ["every interface is clean and at 0 K; the search lets the outer 3 to 4 Å of each crystal mix, which for a reactive metal can take up most or all of the contact, as that may be only 11 Å thick", "the search is short and can miss the lowest arrangement, and the barriers have no image lowering or band bending", "the k-mesh is shifted to leave out the zone's centre, so states at a band's very edge aren't sampled; a negative barrier means that the Fermi level lies in the band, and its size is rough", "VASP supplied the band edges' small steps from the k-mesh to the true extrema, and the spin–orbit shift"], "caution": "Some of these results are doubtful; see the notes after them.", "electron_barrier_eV": 0.41, "hole_barrier_eV": 0.13, "hse06_band_gap_eV": 0.54, "interface_energy_J_per_m2": -0.39, "interface_energy_with_no_reservoir_J_per_m2": -0.28, "values_are": "means over the cells", "cells_without_a_result": 0, "barrier_standard_error_eV": 0.14, "barrier_standard_error_is": "from the 0.14 eV by which such a contact's cells usually scatter", "chemical_potentials_against_the_elements_eV": {"Ga": -0.23, "Sb": -0.23, "Pt": -0.56}, "cells": [{"contact_face": "(100)", "contact_strains_percent": [-3.4, -5.1], "area_angstrom2": 79.8, "formula": "Ga61Pt51Sb39", "electron_barrier_eV": 0.41, "hole_barrier_eV": 0.13, "interface_energy_J_per_m2": -0.39, "k_mesh": [4, 4, 1], "largest_force_eV_per_angstrom": 0.039, "relaxation_settled": true, "thickest_mixed_layer_angstrom": 4.8, "contact_atoms": 71, "contact_atoms_over_3.6_angstrom_from_the_semiconductors": 27, "structure_from_the_learned_potential": {"lattice_angstrom": [[4.336, 6.132, 0.0], [-8.672, 6.132, 0.0], [-3.576, 2.394, 41.187]], "species": ["Ga", "Ga", "Ga", "Pt", "Pt", "Pt", "Pt", "Ga", "Ga", "Ga", "Pt", "Pt", "Ga", "Ga", "Pt", "Pt", "Ga", "Ga", "Ga", "Pt", "Ga", "Pt", "Pt", "Pt", "Ga", "Sb", "Sb", "Pt", "Ga", "Sb", "Pt", "Pt", "Sb", "Ga", "Sb", "Ga", "Ga", "Sb", "Ga", "Sb", "Sb", "Sb", "Sb", "Sb", "Ga", "Ga", "Ga", "Sb", "Sb", "Sb", "Ga", "Ga", "Ga", "Sb", "Sb", "Sb", "Ga", "Ga", "Ga", "Sb", "Sb", "Sb", "Ga", "Ga", "Ga", "Sb", "Sb", "Sb", "Ga", "Ga", "Ga", "Sb", "Sb", "Sb", "Ga", "Ga", "Ga", "Sb", "Sb", "Sb", "Ga", "Ga", "Ga", "Ga", "Sb", "Ga", "Sb", "Ga", "Sb", "Ga", "Sb", "Ga", "Sb", "Sb", "Ga", "Sb", "Sb", "Pt", "Ga", "Pt", "Pt", "Pt", "Sb", "Sb", "Ga", "Pt", "Pt", "Ga", "Ga", "Ga", "Ga", "Ga", "Pt", "Pt", "Pt", "Pt", "Pt", "Pt", "Ga", "Pt", "Ga", "Pt", "Pt", "Pt", "Ga", "Ga", "Ga", "Pt", "Pt", "Pt", "Pt", "Pt", "Pt", "Pt", "Pt", "Ga", "Ga", "Pt", "Pt", "Pt", "Pt", "Ga", "Ga", "Pt", "Pt", "Pt", "Pt", "Pt", "Pt", "Pt", "Pt"], "cartesian_positions_angstrom": [[-5.469, 9.401, -18.513], [-3.353, 3.327, -18.357], [-1.126, 6.459, -18.373], [-0.993, 1.69, -17.984], [-5.422, 4.812, -17.982], [1.084, 4.671, -18.051], [-3.272, 7.844, -17.964], [-7.438, 6.664, -17.91], [-1.062, 3.997, -16.854], [2.968, 5.599, -16.83], [-3.534, 10.448, -16.819], [0.836, 7.226, -16.801], [-1.343, 8.765, -16.566], [-4.15, 6.194, -16.381], [0.894, 2.406, -16.043], [-3.535, 3.816, -15.861], [-5.347, 8.853, -15.788], [-7.119, 6.219, -15.162], [-1.448, 1.484, -15.125], [-3.136, 8.148, -14.887], [0.099, 6.111, -14.808], [-4.839, 11.096, -14.436], [-1.147, 3.923, -14.362], [-4.99, 5.996, -13.944], [-2.465, 5.936, -13.899], [-0.812, 9.554, -13.586], [1.376, 3.611, -13.594], [1.881, 6.308, -13.059], [-4.312, 9.193, -12.824], [-2.505, 2.697, -12.41], [-2.234, 7.882, -12.131], [-6.353, 7.836, -12.088], [-8.581, 6.231, -12.073], [-0.256, 6.414, -11.804], [-4.312, 6.396, -11.41], [-6.499, 9.119, -10.014], [-2.202, 9.024, -9.961], [0.067, 4.659, -9.78], [-2.098, 3.17, -9.752], [-4.316, 10.686, -9.726], [-4.39, 4.443, -9.42], [-6.521, 7.737, -7.651], [2.186, 7.664, -7.634], [-2.167, 7.677, -7.619], [-8.64, 6.147, -7.592], [0.002, 6.132, -7.588], [-4.369, 6.224, -7.477], [-4.336, 4.599, -5.42], [-4.336, 10.731, -5.42], [0.0, 4.599, -5.42], [-2.168, 9.198, -5.42], [-6.504, 9.198, -5.42], [-2.168, 3.066, -5.42], [-2.168, 7.665, -3.252], [-6.504, 7.665, -3.252], [-2.168, 1.533, -3.252], [-4.336, 6.132, -3.252], [-4.336, 12.264, -3.252], [0.0, 6.132, -3.252], [-4.336, 4.599, -1.084], [-4.336, 10.731, -1.084], [0.0, 4.599, -1.084], [-2.168, 9.198, -1.084], [-6.504, 9.198, -1.084], [-2.168, 3.066, -1.084], [-2.168, 7.665, 1.084], [-6.504, 7.665, 1.084], [-2.168, 1.533, 1.084], [-4.336, 6.132, 1.084], [4.336, 6.132, 1.084], [0.0, 6.132, 1.084], [-4.336, 4.599, 3.252], [-4.336, 10.731, 3.252], [0.0, 4.599, 3.252], [-2.168, 9.198, 3.252], [-6.504, 9.198, 3.252], [-2.168, 3.066, 3.252], [-2.168, 7.665, 5.42], [-6.504, 7.665, 5.42], [-2.168, 1.533, 5.42], [-4.336, 6.132, 5.42], [4.336, 6.132, 5.42], [0.0, 6.132, 5.42], [-2.178, 3.226, 7.51], [-4.289, 10.615, 7.519], [2.104, 3.108, 7.54], [-4.423, 4.602, 7.565], [-2.15, 9.06, 7.652], [0.012, 4.731, 7.67], [-3.661, 11.764, 9.788], [-2.402, 7.503, 9.921], [0.027, 6.278, 9.958], [-6.614, 7.921, 9.903], [-2.682, 2.345, 9.963], [-4.122, 5.389, 10.12], [-0.199, 2.581, 11.46], [3.006, 5.286, 11.53], [-6.124, 5.798, 11.509], [-2.347, 9.586, 11.883], [-3.971, 3.637, 11.961], [0.466, 5.065, 12.081], [-1.23, 7.47, 12.457], [-1.97, 5.005, 13.008], [-5.318, 7.838, 13.192], [1.141, 7.451, 13.322], [-4.301, 10.247, 13.386], [-0.627, 0.912, 13.394], [-6.956, 5.778, 14.078], [1.499, 4.355, 14.285], [-4.564, 4.059, 14.374], [-2.815, 7.579, 14.432], [-0.912, 2.721, 15.144], [-7.185, 8.112, 15.091], [-0.518, 7.94, 15.344], [-4.84, 6.352, 15.458], [-2.294, 4.743, 15.596], [1.866, 6.622, 15.622], [-2.673, 9.834, 15.706], [-4.801, 11.248, 15.767], [1.819, 4.052, 16.877], [-0.223, 5.602, 16.86], [-4.615, 4.103, 17.084], [-2.657, 7.219, 17.001], [-0.212, 1.148, 17.125], [-4.72, 8.61, 16.961], [-2.476, 2.541, 17.322], [-6.643, 5.699, 17.361], [-6.578, 7.932, 18.435], [-2.22, 4.844, 18.343], [-4.527, 10.863, 18.358], [-0.272, 7.73, 18.283], [1.959, 6.249, 18.627], [-2.356, 9.36, 18.693], [-0.051, 3.324, 18.788], [-4.419, 6.29, 18.878], [-0.329, 1.032, 19.97], [-4.678, 4.018, 19.997], [-2.523, 2.592, 19.935], [-6.865, 5.719, 20.035], [-0.328, 5.684, 20.078], [-4.636, 8.74, 20.114], [1.928, 4.184, 20.152], [-2.39, 7.256, 20.16], [-7.025, 8.103, 21.462], [-2.729, 4.973, 21.329], [-4.667, 11.074, 21.552], [-0.282, 8.004, 21.558], [1.895, 6.498, 21.547], [-2.424, 9.565, 21.591], [-0.553, 3.404, 21.681], [-4.857, 6.554, 21.784]]}, "structure_relaxed_in_r2scan": {"lattice_angstrom": [[4.336, 6.132, 0.0], [-8.672, 6.132, 0.0], [-3.542, 2.365, 41.201]], "species": ["Ga", "Ga", "Ga", "Pt", "Pt", "Pt", "Pt", "Ga", "Ga", "Ga", "Pt", "Pt", "Ga", "Ga", "Pt", "Pt", "Ga", "Ga", "Ga", "Pt", "Ga", "Pt", "Pt", "Pt", "Ga", "Sb", "Sb", "Pt", "Ga", "Sb", "Pt", "Pt", "Sb", "Ga", "Sb", "Ga", "Ga", "Sb", "Ga", "Sb", "Sb", "Sb", "Sb", "Sb", "Ga", "Ga", "Ga", "Sb", "Sb", "Sb", "Ga", "Ga", "Ga", "Sb", "Sb", "Sb", "Ga", "Ga", "Ga", "Sb", "Sb", "Sb", "Ga", "Ga", "Ga", "Sb", "Sb", "Sb", "Ga", "Ga", "Ga", "Sb", "Sb", "Sb", "Ga", "Ga", "Ga", "Sb", "Sb", "Sb", "Ga", "Ga", "Ga", "Ga", "Sb", "Ga", "Sb", "Ga", "Sb", "Ga", "Sb", "Ga", "Sb", "Sb", "Ga", "Sb", "Sb", "Pt", "Ga", "Pt", "Pt", "Pt", "Sb", "Sb", "Ga", "Pt", "Pt", "Ga", "Ga", "Ga", "Ga", "Ga", "Pt", "Pt", "Pt", "Pt", "Pt", "Pt", "Ga", "Pt", "Ga", "Pt", "Pt", "Pt", "Ga", "Ga", "Ga", "Pt", "Pt", "Pt", "Pt", "Pt", "Pt", "Pt", "Pt", "Ga", "Ga", "Pt", "Pt", "Pt", "Pt", "Ga", "Ga", "Pt", "Pt", "Pt", "Pt", "Pt", "Pt", "Pt", "Pt"], "cartesian_positions_angstrom": [[-5.459, 9.411, -18.524], [-3.38, 3.387, -18.372], [-1.108, 6.493, -18.431], [-0.942, 1.707, -17.98], [-5.399, 4.853, -17.962], [1.031, 4.744, -18.025], [-3.254, 7.836, -17.994], [-7.393, 6.674, -17.864], [-1.089, 3.967, -16.853], [2.987, 5.616, -16.848], [-3.531, 10.409, -16.828], [0.864, 7.289, -16.779], [-1.348, 8.797, -16.606], [-4.127, 6.238, -16.38], [0.919, 2.43, -16.001], [-3.532, 3.861, -15.837], [-5.352, 8.96, -15.753], [-7.072, 6.235, -15.167], [-1.427, 1.45, -15.124], [-3.155, 8.147, -14.894], [0.115, 6.081, -14.842], [-4.806, 11.195, -14.418], [-1.151, 3.879, -14.355], [-4.943, 5.989, -13.943], [-2.43, 5.918, -13.915], [-0.764, 9.538, -13.574], [1.375, 3.634, -13.564], [1.852, 6.313, -13.057], [-4.313, 9.222, -12.841], [-2.507, 2.684, -12.375], [-2.266, 7.855, -12.184], [-6.365, 7.867, -12.051], [-8.599, 6.244, -12.013], [-0.304, 6.366, -11.832], [-4.357, 6.402, -11.399], [-6.507, 9.138, -9.965], [-2.244, 8.993, -9.997], [0.039, 4.65, -9.776], [-2.128, 3.158, -9.719], [-4.34, 10.679, -9.696], [-4.436, 4.429, -9.421], [-6.538, 7.738, -7.644], [2.169, 7.649, -7.611], [-2.183, 7.676, -7.63], [-8.653, 6.147, -7.574], [-0.019, 6.134, -7.578], [-4.387, 6.218, -7.479], [-4.336, 4.599, -5.42], [-4.336, 10.731, -5.42], [0.0, 4.599, -5.42], [-2.168, 9.198, -5.42], [-6.504, 9.198, -5.42], [-2.168, 3.066, -5.42], [-2.168, 7.665, -3.252], [-6.504, 7.665, -3.252], [-2.168, 1.533, -3.252], [-4.336, 6.132, -3.252], [-4.336, 12.264, -3.252], [0.0, 6.132, -3.252], [-4.336, 4.599, -1.084], [-4.336, 10.731, -1.084], [0.0, 4.599, -1.084], [-2.168, 9.198, -1.084], [-6.504, 9.198, -1.084], [-2.168, 3.066, -1.084], [-2.168, 7.665, 1.084], [-6.504, 7.665, 1.084], [-2.168, 1.533, 1.084], [-4.336, 6.132, 1.084], [4.336, 6.132, 1.084], [0.0, 6.132, 1.084], [-4.336, 4.599, 3.252], [-4.336, 10.731, 3.252], [0.0, 4.599, 3.252], [-2.168, 9.198, 3.252], [-6.504, 9.198, 3.252], [-2.168, 3.066, 3.252], [-2.168, 7.665, 5.42], [-6.504, 7.665, 5.42], [-2.168, 1.533, 5.42], [-4.336, 6.132, 5.42], [4.336, 6.132, 5.42], [0.0, 6.132, 5.42], [-2.163, 3.199, 7.515], [-4.282, 10.587, 7.517], [2.094, 3.1, 7.534], [-4.408, 4.6, 7.564], [-2.13, 9.041, 7.655], [0.016, 4.732, 7.664], [-3.727, 11.732, 9.789], [-2.344, 7.422, 9.878], [0.083, 6.233, 9.96], [-6.754, 7.894, 9.896], [-2.726, 2.323, 9.944], [-4.144, 5.373, 10.133], [-0.308, 2.561, 11.492], [2.992, 5.212, 11.591], [-6.142, 5.788, 11.489], [-2.295, 9.547, 11.729], [-3.988, 3.611, 11.986], [0.431, 5.032, 12.106], [-1.253, 7.445, 12.497], [-2.032, 5.024, 13.036], [-5.433, 7.857, 13.15], [1.118, 7.383, 13.313], [-4.156, 10.165, 13.344], [-0.678, 0.84, 13.439], [-6.939, 5.781, 14.09], [1.211, 4.412, 14.401], [-4.607, 4.057, 14.392], [-2.904, 7.894, 14.343], [-0.985, 2.664, 15.14], [-7.222, 8.131, 15.075], [-0.58, 7.948, 15.292], [-4.761, 6.381, 15.357], [-2.314, 4.713, 15.599], [1.786, 6.685, 15.719], [-2.71, 9.944, 15.807], [-4.856, 11.305, 15.654], [1.831, 4.095, 16.871], [-0.266, 5.504, 16.879], [-4.612, 4.15, 17.077], [-2.662, 7.277, 16.952], [-0.212, 1.158, 17.122], [-4.768, 8.586, 16.9], [-2.404, 2.633, 17.401], [-6.588, 5.798, 17.355], [-6.6, 8.017, 18.45], [-2.243, 4.959, 18.377], [-4.433, 10.817, 18.212], [-0.193, 7.681, 18.109], [2.049, 6.239, 18.687], [-2.254, 9.313, 18.75], [-0.113, 3.367, 18.766], [-4.453, 6.373, 18.832], [-0.324, 1.087, 19.983], [-4.657, 4.124, 20.044], [-2.612, 2.66, 19.954], [-6.888, 5.73, 19.983], [-0.265, 5.731, 20.071], [-4.599, 8.788, 20.093], [1.933, 4.189, 20.161], [-2.369, 7.24, 20.145], [-7.006, 8.113, 21.408], [-2.665, 5.034, 21.381], [-4.656, 11.099, 21.54], [-0.304, 7.989, 21.608], [1.944, 6.583, 21.581], [-2.383, 9.625, 21.607], [-0.55, 3.393, 21.662], [-4.862, 6.553, 21.767]]}}], "notes_on_the_results": {"notes": ["in its cell the two crystals have mixed, so the interface isn't abrupt: the barrier there is that of the mixed layer found, and not of the contact's own crystal and face, and the interface energy includes the heat of that reaction, as far as this thin cell and short search let it go", "the search could add or remove atoms at the chemical potentials given, as if from a reservoir, and the interface energy includes what that gained; had the two crystals been their only source, with pure elements left over, the same cells would give −0.28 J/m², or less if those elements reacted in turn", "the calculated gap is 0.2 to 0.4 eV narrower than the measured one"]}, "run_times": ["structure search with the learned potential PET-MAD (151 atoms): 1,269 s on 16 vCPUs (AMD EPYC).", "r²SCAN relaxation in our DFT code (151 atoms): 766 s on 16 vCPUs (Intel Xeon).", "r²SCAN single point in our DFT code (151 atoms): 566 s on 60 vCPUs (AMD EPYC)."]}